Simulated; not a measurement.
{"formula": "K2YPuO6", "space_group": "Fm-3m", "property": "Bader charges", "method": {"name": "r²SCAN+U (U = 1 eV on Pu), with Bader's analysis of the density", "program": "our DFT code", "known_error": "In our tests on over 100 crystals, our DFT code's and VASP's mean charges of an element differed by 0.01 e in the median, and by about 0.3 e at most, in perchlorates, where our DFT code's match a calculation with all the electrons."}, "notes": ["A Bader charge is not an oxidation state: in a salt it's usually smaller, and in an alloy it also counts how the atoms share the space.", "Our own script averages the atoms' charges, and gives any maximum of the density on a bond between two like atoms of a non-metal or metalloid to those atoms.", "The values leave out spin–orbit coupling.", "The remaining notes are on the crystal's structure and ground state.", "With spin–orbit coupling a gap in r²SCAN+U is usually too narrow, so it needn't be nearer the real one than the gap without.", "r²SCAN+U can choose the wrong magnetic order, or give one to a crystal that really has none."], "caution": "The crystal's structure or ground state is in some doubt; see the notes after the results.", "structure": {"cell": {"a": 8.486}, "sites": [["K", "8c", 0.25, 0.25, 0.25], ["Y", "4a", 0, 0, 0], ["Pu", "4b", 0.5, 0.5, 0.5], ["O", "24e", 0.2642, 0, 0]], "relaxed_in": "r²SCAN+U (U = 1 eV on Pu)", "starting_structure": "a calculated one from the Alexandria database"}, "values": {"mean_charges_e": {"K": 0.86, "Y": 2.25, "Pu": 2.78, "O": -1.12}, "mean_basin_volumes_Å3": {"K": 18.1, "Y": 12.4, "Pu": 12.8, "O": 15.2}}, "ground_state": {"method": "r²SCAN+U", "program": "our DFT code", "energy_above_hull_meV_per_atom": 0, "magnetic_order": "antiferromagnetic"}, "notes_on_the_results": {"notes": ["The remaining notes are on the crystal's structure and ground state.", "The ground state's moments on plutonium are the spins alone, without the orbital moments that spin–orbit coupling brings. The real moments on plutonium, and their order, may be quite different, or they may vanish."]}, "run_times": {"this_property": ["Our DFT code, r²SCAN+U single point with Bader charges (20 atoms, 108 k-points, spin-polarised): 38 s on 16 vCPUs (Intel Xeon)."]}}